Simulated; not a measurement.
{"fragment": "Ni(CH3C(O)CC(CH3)O)", "formula": "NiC5H6O2", "face": "NiAl(110)", "about": "Part of a network of reactions for the thermal atomic layer deposition of NiAl on itself. The slab was cut from the crystal at rev-vdW-DF2's lattice (a = 2.881 Å), and is 6.2 Å thick, with its lowest 50% of atoms held and Al and Ni outermost. In rev-vdW-DF2 it had the lowest surface energy of 8 endings of 5 low-index faces that aren't polar, each in its smallest cell, at chemical potentials midway between those of the film's equilibria with its two neighbouring solids. In rev-vdW-DF2's tests of this slab with Cl, CO and an adatom, a finer k-mesh than the energies' moved an energy of adsorption by up to 0.02 eV (1.2%), a wider cell (where the site was the same) by 0.01 eV (1.1%), and more held layers by 0.04 eV (2.9%), where the percentages are of those energies' mean size.", "method": "Plane-wave PAW DFT. rev-vdW-DF2 made the structures and vibrations, from starts that learned potentials proposed, and r²SCAN+rVV10, optB88-vdW and RPBE are single points on those structures. optB88-vdW is close kin to rev-vdW-DF2, so their agreement shows little, and RPBE has no dispersion, so it binds large fragments too weakly. A star marks what is adsorbed. Each fragment is alone in its cell on a clean face, where a film that grows is crowded and rough. Energies are electronic, with no zero-point energy unless they say so. The slab is Al32Ni32, with its lowest 32 atoms held, in a cell of 0.94 nm² by 25 Å, with a dipole correction. Its k-mesh is 2×2 shifted for structures and 3×3 for energies, which are extrapolated from a Gaussian smearing of 0.2 eV. Each energy had a search for lower electronic states. rev-vdW-DF2's also tested for a magnet, and the other methods have spin only where it found one. Free molecules and solids were relaxed in rev-vdW-DF2 too, in cells and meshes of their own, and each method has one cutoff for them and the slab. Atoms count as bonded within 1.22 times the sum of their covalent radii plus 0.1 Å, and hollows of different stacking aren't told apart. Wavenumbers are with the slab held still, so by the reduced mass the stretch of a bond to one of its atoms is too low, by up to about half where that atom is much the lighter.", "search": "The learned potential PET-MAD relaxed 112 starts, which were made by docking it at random sites. It then tried 96 changes to the lowest. Another learned potential relaxed 144 more starts. DFT relaxed 5 of the proposed structures.", "known_errors": ["Against 9 binding energies of H, O and small molecules on Ru, Rh and Ir, derived from measurements, the mean absolute error was 0.33 eV (29% of the mean size) in rev-vdW-DF2, 0.49 (43%) in r²SCAN+rVV10, 0.33 (29%) in optB88-vdW and 0.29 (25%) in RPBE. In rev-vdW-DF2, all of them were too strong. RPBE's error is mostly that of NH₃ and two alkanes, which it binds too weakly or not at all. In rev-vdW-DF2, 7 differences between them of over 0.2 eV (0.61 on average) were 25% off, and 100% had the right sign. So rev-vdW-DF2 missed our pass mark (0.2 eV and 25%, with differences under 50% off and 85% right in sign). Trends between faces are barely tested. No measured case had a halogen, a precursor or a large ligand, or was on Mo or a compound.", "In all 26 whole reactions that were checked against tabulated enthalpies (of metal halides, carbonyls and RuO₄), all four methods put the way from the gaseous precursor to the film too far uphill, by a mean 1.6 to 1.9 eV a molecule (47% to 57% of the mean size). Their spread doesn't show this error, and how it's shared among the steps is unknown.", "A random 75 early fragments were searched again, about three times as hard and from another seed. In rev-vdW-DF2 that found a state over 0.1 eV lower (3% of a mean formation energy) in 6 of them, by at most 0.8 eV. The larger ones among them had had about 50 to 65 starts on PET-MAD, where later ones have 112."], "first_starts_that_became_something_else_on_PET-MAD": {"Ni* + CH3C(O)CC(CH3)O*": 2}, "formation_energy_eV": {"reaction": "Ni(solid) + 5 CH4(g) + 2 H2O(g) → Ni(CH3C(O)CC(CH3)O)* + 9 H2(g)", "rev-vdW-DF2": 4.99, "r²SCAN+rVV10": 5.71, "optB88-vdW": 4.76, "RPBE": 6.98, "range": "2.22 eV, 40% of their mean size (0.95 eV without RPBE)", "signs": "agree"}, "in_rev-vdW-DF2": {"bonded": "Ni to 2 Al and 2 Ni; O to 1 Al (×2); C to 1 Ni", "bonds_to_the_slab_Å": {"Ni1–Ni(s)": [2.3, 2.4], "Ni1–Al(s)": [2.33, 2.66], "O7–Al(s)": [1.86], "C8–Ni(s)": [2.03], "O14–Al(s)": [1.86]}, "own_bonds_Å": {"C2–C6": 1.5, "C6–O7": 1.29, "Ni1–C8": 1.99, "C6–C8": 1.43, "Ni1–C9": 2.06, "C8–C9": 1.43, "C9–C10": 1.5, "C9–O14": 1.34}, "bader_charge_e": -1.72, "bader_charges_e": {"Ni1": -0.29, "C2": 0.02, "C6": 0.72, "O7": -1.31, "C8": -0.3, "C9": 0.53, "C10": 0.03, "O14": -1.27}, "work_function_eV": {"clean": 4.89, "with_it": 3.89}, "d_band_centre_of_the_bonded_atoms_when_clean_eV": -1.53, "largest_move_of_a_slab_atom_Å": 0.25, "poses_and_their_eV_above_it_on_the_structures_mesh": [["Ni to 2 Al and 2 Ni; O to 1 Al (×2); C to 1 Ni", 0.0], ["Ni to 2 Al and 2 Ni; O to 1 Al (×2); C to 1 Ni", 0.03], ["Ni to 2 Al and 2 Ni; O to 1 Al (×2); C to 1 Ni", 0.05], ["Ni to 2 Al and 2 Ni; O to 1 Al (×2); C to 1 Al", 0.25]], "structure_Å": "Ni1 0.00 0.00 1.48; C2 -1.86 -2.94 3.91; H3 -2.28 -3.95 3.80; H4 -2.64 -2.25 4.25; H5 -1.07 -3.00 4.68; C6 -1.26 -2.55 2.59; O7 -0.65 -3.52 1.99; C8 -1.44 -1.28 1.95; C9 -1.68 -0.07 2.68; C10 -1.62 0.14 4.17; H11 -1.23 1.15 4.36; H12 -2.64 0.09 4.59; H13 -0.99 -0.60 4.68; O14 -2.02 1.04 2.02; Al(s) -1.97 1.21 0.16; Al(s) 1.40 -1.15 0.01; Ni(s) 0.65 1.41 -0.23; Ni(s) -1.31 -1.29 -0.07; Al(s) -0.29 -3.57 0.17"}, "run_times": ["a search for a fragment's poses with the learned potential PET-MAD (78 atoms): 461 s on 16 vCPUs (AMD EPYC).", "relaxations with a learned potential, and not DFT (78 atoms): 23 s on one shared H100.", "rev-vdW-DF2 relaxation of a slab, 6 runs (64 to 78 atoms): 23 to 188 s each on 16 vCPUs (AMD EPYC).", "rev-vdW-DF2 single point on a slab, with a search for lower electronic states, 3 runs (64 to 78 atoms): 12 to 218 s each on 16 vCPUs (AMD EPYC).", "r²SCAN+rVV10 single point on a slab, with a search for lower electronic states, 2 runs (64 to 78 atoms): 68 to 136 s each on 16 vCPUs (AMD EPYC).", "optB88-vdW single point on a slab, with a search for lower electronic states, 2 runs (64 to 78 atoms): 25 to 49 s each on 16 vCPUs (AMD EPYC).", "RPBE single point on a slab, with a search for lower electronic states, 2 runs (64 to 78 atoms): 17 to 32 s each on 16 vCPUs (AMD EPYC).", "rev-vdW-DF2 force constants of an adsorbate by finite differences in the DFT code, 3 runs (78 atoms): 265 to 396 s each on 16 vCPUs (AMD EPYC)."]}